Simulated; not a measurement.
{"formula": "Ca2MnS3", "space_group": "Pnma", "property": "relaxed structure and formation energy", "method": {"name": "r²SCAN", "program": "dft", "known_error": "On compounds other than oxides and halides in our tests, it missed measured formation enthalpies by 0.06 eV per atom and volumes by 1.6% on average. Its competing phases and elements may have used any of our builds. Put on one zero, their energies agreed within 0.13 meV per atom in nine of ten, but about one magnetic run in fifty ended in another state."}, "notes": ["A learned potential took the relaxation's first steps, and DFT finished it. No distortion of lower symmetry was looked for, except any that an order of spins or orbitals brings, so the crystal may be unstable against one.", "The hull is built from a list of measured and predicted phases of these elements, in the same method. Most of those were relaxed by a learned potential and then loosely by DFT, which in a few left the potential's cell as it was.", "In our tests the cohesive energies of 22 transition metals missed by 0.4 eV per atom on average, and a compound carries its elements' errors in proportion.", "A label such as Ca1 counts that element's sites, in the structure's order.", "The formation energy is relative to fcc Ca, antiferromagnetic δ-Mn (lower in r²SCAN than its usual form) and orthorhombic S₈.", "Our list of phases has no other structure of this formula, so none was compared.", "Its gap is called direct or indirect in the zone of the magnetic cell, which is twice as large as the crystal's primitive cell and folds its bands.", "r²SCAN can choose the wrong magnetic order, or give one to a crystal that really has none."], "caution": "Some of these results are doubtful; see the notes after them.", "structure": {"cell": {"a": 8.354, "b": 3.895, "c": 15.954}, "sites": [["Ca", "4c", 0.1035, 0.25, 0.2201], ["Ca", "4c", 0.2041, 0.25, 0.9493], ["Mn", "4c", 0.0978, 0.25, 0.6215], ["S", "4c", 0.0579, 0.25, 0.4018], ["S", "4c", 0.1545, 0.25, 0.7693], ["S", "4c", 0.3652, 0.25, 0.5716]], "relaxed_in": "r²SCAN", "before_relaxation": {"source": "a calculated one from the Alexandria database", "space_group": "Pnma", "cell": {"a": 8.287, "b": 3.945, "c": 16.018}, "sites": [["Ca", "4c", 0.0944, 0.25, 0.2203], ["Ca", "4c", 0.217, 0.25, 0.9539], ["Mn", "4c", 0.108, 0.25, 0.6266], ["S", "4c", 0.0469, 0.25, 0.4018], ["S", "4c", 0.1644, 0.25, 0.7721], ["S", "4c", 0.371, 0.25, 0.5719]]}}, "values": {"formation_energy_eV_per_atom": -1.924, "energy_above_hull_meV_per_atom": 90, "cohesive_energy_eV_per_atom": 4.63, "band_gap_eV": 2.11, "gap_is_direct": false, "least_direct_gap_eV": 2.14, "density_g_per_cm3": 2.96, "volume_Å3_per_atom": 21.63, "magnetic_order": "antiferromagnetic", "kind_of_order_is_decided_in_this_method": true, "net_moment_μB_per_formula_unit": 0.0, "dimensions_of_bonding": 3, "is_polar": false, "nearest_neighbours_Å": {"Mn–S": 2.37, "Ca–S": 2.82}, "neighbours": {"Ca1": "7 S (2 at 2.91, 3 at 2.92 and 2 at 3.08 Å)", "Ca2": "6 S at 2.82 to 2.90 Å [CaS₆ trigonal prism]", "Mn": "4 S (3 at 2.37 and 1 at 2.40 Å) [MnS₄ tetrahedron, angles 98 to 118°]", "S1": "2 Mn at 2.37 Å (110° apart) and 3 Ca (2 at 2.88 and 1 at 2.92 Å)", "S2": "1 Mn at 2.40 Å and 5 Ca (1 at 2.90, 2 at 2.91 and 2 at 2.92 Å)", "S3": "1 Mn at 2.37 Å and 5 Ca (2 at 2.82, 1 at 2.85 and 2 at 3.08 Å)"}, "shortest_distances_of_other_pairs_Å": {"Ca–Mn": 3.48, "Ca–Ca": 3.9, "Mn–Mn": 3.9}, "lowest_mixture_of_other_formulas": [{"formula": "CaS", "space_group": "Fm-3m", "share_of_atoms": 0.667, "formation_energy_eV_per_atom": -2.461, "structure_is_from": "the Materials Project"}, {"formula": "MnS", "space_group": "F-43m", "share_of_atoms": 0.333, "formation_energy_eV_per_atom": -1.12, "structure_is_from": "the Materials Project"}], "energy_above_that_mixture_meV_per_atom": 90}, "notes_on_the_results": {"notes": ["Through its 7 S, Ca1 shares faces with 2 Ca, edges with 7 Ca and 4 Mn, and corners with 6 Ca. Through its 6 S, Ca2 shares edges with 9 Ca and 1 Mn, and corners with 2 Ca (Ca–S–Ca 171°) and 6 Mn. Through its 4 S, Mn shares edges with 5 Ca, and corners with 6 Ca and 2 Mn (Mn–S–Mn 110°).", "The MnS in the mixture lies 45 meV per atom below its usual form, which is in space group Fm-3m (COD 9008675).", "Without a U, the gap in r²SCAN of a compound with moments on an open d shell can be several times too narrow."]}, "run_times": {"relaxation_and_ground_state": ["The learned potential PET-OMat, first guess at the structure, which DFT may not use (24 atoms): 10 s on 4 vCPUs (AMD EPYC).", "r²SCAN single point, 10 runs (spin-polarised): from 15 s (24 atoms, 12 k-points, light settings) to 38 s (48 atoms, 6 k-points, light settings) on 4 vCPUs (AMD EPYC), summing to 4.3 min.", "r²SCAN single point, 6 runs (spin-polarised): from 12 s (48 atoms, 8 k-points, light settings) to 52 s (48 atoms, 48 k-points) on 16 vCPUs (AMD EPYC), summing to 2.2 min.", "r²SCAN relaxation, 2 runs (spin-polarised): 22 s (24 atoms, 16 k-points, 6 steps) and 29 s (48 atoms, 8 k-points, 5 steps) on 16 vCPUs (AMD EPYC).", "r²SCAN single point with band energies, 3 runs (48 atoms, 48 k-points, spin-polarised): from 65 s (bands at 15 k-points) to 2.1 min (bands at 19 k-points) on 16 vCPUs (AMD EPYC), summing to 5.2 min.", "Together these used 2.5 vCPU-hours."]}}